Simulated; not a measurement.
{"formula": "AgCu2SbTe4", "space_group": "I-42m", "property": "Mössbauer parameters", "of": {"nucleus": "121Sb"}, "method": {"name": "r²SCAN+rVV10", "program": "dft", "known_error": "In our tests its isomer shifts missed 16 measured ones by 0.5 mm/s on average, and its quadrupole couplings missed 83 measured ones of various elements, three of them Sb's, by 10% in the median."}, "notes": ["The parameters are for atoms at rest. Velocities are for the γ ray of 37.13 keV. The coupling is eQVzz, for the ground level's tabulated quadrupole moment Q of −543 mb (Stone, IAEA, INDC(NDS)-0833, 2021).", "The isomer shift is against InSb, from the density at the nucleus by a straight line that is fitted to the measured shifts of 16 sites. In our tests that line put InSb itself at +0.47 mm/s, and not at zero. How well it ranks similar crystals hasn't been tested.", "Spin–orbit coupling is left out, which can move the gradients at and beside Sb and Te. In our tests it moved some heavy elements' by next to nothing, and Bi's in Bi₂Se₃ by over half.", "The remaining notes are on the crystal's structure and ground state.", "r²SCAN+rVV10 puts Cu's and Ag's filled d levels too high, so such a compound's gap is typically 0.6 to 1.1 eV too narrow, and can close."], "structure": {"cell": {"a": 6.182, "c": 12.149}, "sites": [["Ag", "2a", 0, 0, 0], ["Cu", "4d", 0, 0.5, 0.25], ["Sb", "2b", 0, 0, 0.5], ["Te", "8i", 0.2465, 0.2465, 0.1418]], "relaxed_in": "r²SCAN+rVV10", "starting_structure": "a calculated one from the Alexandria database"}, "values": {"sites": {"Sb": {"isomer_shift_mm_per_s": -1.86, "quadrupole_coupling_mm_per_s": -0.38, "Vzz_1e21_V_per_m2": 0.86, "asymmetry": 0, "Vzz_axis": "along c"}}}, "ground_state": {"method": "r²SCAN+rVV10", "program": "dft", "energy_above_hull_meV_per_atom": 43, "magnetic_order": "none"}, "notes_on_the_results": {"notes": ["By Löwdin's projections, Sb's valence shell holds 1.69 s and 2.89 p electrons, of which the p orbital along the axis of Vzz holds 0.95 electrons, and the two across it 0.97 each on average. These counts move charge from anions to cations, so they compare only between sites with like neighbours, and to about 0.03 electron. In our tests an imbalance of under 0.2 electron followed the gradient poorly. In a few test crystals an s electron was worth about −19 mm/s of shift, and a p electron +1."]}, "run_times": {"this_property": ["r²SCAN+rVV10 single point with electric field gradients, 2 runs (8 atoms): 21 s (864 k-points) and 27 s (2,025 k-points) on 16 vCPUs (AMD EPYC).", "r²SCAN+rVV10 single point (8 atoms, 392 k-points): 45 s on 4 vCPUs (Intel Xeon).", "Together these used 16 vCPU-minutes."]}}